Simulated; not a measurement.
{"formula": "NbCl5", "space_group": "P2_1/c", "property": "refractive index and optical absorption", "method": {"name": "r²SCAN+rVV10 by independent particles, moved to HSE06's gap, without excitons, local fields, phonons or spin–orbit coupling", "program": "dft", "known_error": "In our tests on three crystals of molecules or rare-gas atoms the refractive index was 6 to 9% too high, partly because their relaxed cells are denser than the measured ones."}, "notes": ["The onsets rest on HSE06's gap, which is too narrow in such crystals, and leave out excitons, which lower a real edge and so take back much of that error, or reverse it. In our two tests, that gap lay 0.3 and 0.4 eV above the measured edge of absorption.", "Coordinates of k are in the reciprocal axes of the conventional cell.", "The remaining notes are on the crystal's structure and ground state.", "In a crystal of molecules, the gap in r²SCAN+rVV10 was typically 35 to 45% narrower than by G₀W₀ in our tests."], "structure": {"cell": {"a": 7.785, "b": 10.108, "c": 11.099, "beta": 134.08}, "sites": [["Nb", "4e", 0.2205, 0.1409, 0.166], ["Cl", "4e", 0.0032, 0.6241, 0.2682], ["Cl", "4e", 0.1798, 0.1368, 0.6331], ["Cl", "4e", 0.1803, 0.6125, 0.6398], ["Cl", "4e", 0.3917, 0.1184, 0.0609], ["Cl", "4e", 0.4252, 0.6229, 0.064]], "relaxed_in": "r²SCAN+rVV10", "starting_structure": "a measured one from the Crystallography Open Database"}, "values": {"refractive_index_at_long_wavelengths": 2.1, "electronic_permittivity": 4.43, "refractive_index_at_589_nm": 2.23, "refractive_index_at_589_nm_by_polarisation": {"along b": 2.16, "at 62° from c": 2.17, "at 18° from a": 2.35}, "birefringence_at_long_wavelengths": 0.144, "birefringence_at_589_nm": 0.194, "abbe_number": 11, "onset_of_direct_absorption_at_1_per_μm_eV": 3.5, "onset_above_band_gap_eV": 0.06, "onset_of_direct_absorption_at_10_per_μm_eV": 3.7, "direct_absorption_at_589_nm_per_μm": 0, "efficiency_of_an_ideal_solar_cell_0.5_μm_thick_by_direct_absorption_percent": 1.3}, "ground_state": {"method": "r²SCAN+rVV10", "program": "dft", "energy_above_hull_meV_per_atom": 0, "magnetic_order": "none"}, "notes_on_the_results": {"notes": ["Every transition is moved up by 0.87 eV, which makes the least direct gap 3.46 eV, as in HSE06. The band gap in HSE06 is 3.44 eV, and without phonons nothing is absorbed between the two.", "The transition across r²SCAN+rVV10's least direct gap, at a point near k = (0.5, 0, −0.42), is forbidden or nearly so: its Kane energy 2|p|²/m is under 0.01 eV. The first transition at that point whose mean Kane energy is 1 eV or more lies 0.65 eV higher.", "Some polarisation reaches 1 per μm at 3.49 eV, and at 3.57 eV all of them do, a spread of 0.08 eV. The first polarisation lies at 57° from c and the last at 15° from a, 88° apart.", "Up to 10 eV, the mean ε₂, smoothed by 0.1 eV, has peaks of 7.9 at 4.1 eV and 4.1 at 8.3 eV."]}, "run_times": {"this_property": ["HSE06 single point with band energies (24 atoms, 16 k-points, bands at 8 k-points): 32 s on 32 vCPUs (AMD EPYC).", "r²SCAN+rVV10 single point with independent-particle optics (24 atoms, 36 k-points, 229 bands, k·p interpolation between the k-points): 36 s on 16 vCPUs (AMD EPYC).", "r²SCAN+rVV10 single point with independent-particle optics (24 atoms, 36 k-points, 1 k-point for the optics, 69 empty bands): 25 s on 16 vCPUs (AMD EPYC).", "Together these used 33 vCPU-minutes."]}}